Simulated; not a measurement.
{"formula": "Ba2Pd2Au15", "space_group": "R-3m", "property": "electric field gradients and quadrupole couplings", "method": {"name": "r²SCAN", "program": "our DFT code", "known_error": "These runs use's own PAW data, which differ from the ground state's."}, "notes": ["The gradients are for atoms at rest. Vzz is the tensor's principal value of largest size. A coupling is the size of eQVzz/h, for the isotope's tabulated quadrupole moment Q (Stone, IAEA, INDC(NDS)-0833, 2021). A site's number counts its element's sites in the structure's order.", "Spin–orbit coupling is left out, which can move the gradients at and beside Au. In our tests it moved some heavy elements' by next to nothing, and Bi's in Bi₂Se₃ by over half."], "caution": "Some of these results are doubtful; see the notes after them.", "values": {"sites": {"Ba": {"Vzz_1e21_V_per_m2": 4.38, "asymmetry": 0.0, "isotope": "137Ba", "quadrupole_coupling_size_MHz": 25.0, "highest_NQR_line_MHz": 12.5}, "Pd": {"Vzz_1e21_V_per_m2": 3.29, "asymmetry": 0.0, "isotope": "105Pd", "quadrupole_coupling_size_MHz": 52.5, "highest_NQR_line_MHz": 15.7}, "Au1": {"Vzz_1e21_V_per_m2": 18.7, "asymmetry": 0.23, "Vzz_axis": "at 71° to its shortest bond (to Au)", "isotope": "197Au", "quadrupole_coupling_size_MHz": 247, "highest_NQR_line_MHz": 125}, "Au2": {"Vzz_1e21_V_per_m2": -16.5, "asymmetry": 0.26, "Vzz_axis": "at 21° to its shortest bond (to Au)", "isotope": "197Au", "quadrupole_coupling_size_MHz": 218, "highest_NQR_line_MHz": 110}, "Au3": {"Vzz_1e21_V_per_m2": -19.6, "asymmetry": 0.76, "Vzz_axis": "at right angles to c", "isotope": "197Au", "quadrupole_coupling_size_MHz": 259, "highest_NQR_line_MHz": 141}}}, "structure": {"cell": {"a": 9.706, "c": 14.032}, "sites": [["Ba", "6c", 0, 0, 0.3348], ["Pd", "6c", 0, 0, 0.0971], ["Au", "9d", 0.5, 0, 0.5], ["Au", "18f", 0.2955, 0, 0], ["Au", "18h", 0.1662, 0.8338, 0.486]], "relaxed_in": "r²SCAN", "starting_structure": "a calculated one from the Alexandria database"}, "ground_state": {"method": "r²SCAN", "program": "our DFT code", "energy_above_hull_meV_per_atom": 19, "magnetic_order": "none"}, "notes_on_the_results": {"notes": ["By Löwdin's projections in our DFT code, Au1's d orbitals hold 9.72 electrons, and dxy + dx²−y² − (dxz + dyz)/2 − dz² is −0.02, with z along the axis of Vzz; Au2's d orbitals hold 9.75 electrons, and dxy + dx²−y² − (dxz + dyz)/2 − dz² is +0.03, with z along the axis of Vzz; Au3's d orbitals hold 9.74 electrons, and dxy + dx²−y² − (dxz + dyz)/2 − dz² is +0.03, with z along the axis of Vzz. These counts move charge from anions to cations, so they compare only between sites with like neighbours, and to about 0.03 electron. A positive imbalance makes Vzz more positive, but uneven p orbitals, which aren't counted, often outweigh it.", "The gradient at Pd is what is left of large parts that cancel. In our repeats of gradients over 0.3 × 10²¹ V/m² that passed our other checks, our DFT code's and VASP's sizes differed by over a quarter at 3 of 36 sites of Pd.", "The gradient at Au1, Au2 and Au3 is less sure than the known error says. Those of linear gold(I) were 11 to 38% too small, and those of square-planar gold(III) up to 1.9 mm/s off, most of all where the measured one is near zero.", "At Ba and Pd, a coarser mesh of k-points may change the gradient by up to a quarter, or by 0.04 × 10²¹ V/m² where it is small."]}, "run_times": {"this_property": ["Our DFT code, r²SCAN single point with electric field gradients (19 atoms, 9×9×9 k-mesh): 37 s on 16 vCPUs (Intel Xeon).", "Our DFT code, r²SCAN single point with electric field gradients on a coarser k-mesh as a check (19 atoms, 256 k-points): 2.0 min on 4 vCPUs (Intel Xeon).", "Our DFT code, r²SCAN single point (19 atoms, 256 k-points): 41 s on 16 vCPUs (Intel Xeon).", "Together these used 29 vCPU-minutes."]}}